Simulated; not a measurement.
{"title": "The residual resistivity of TaN (WC type) with Cl on sites of N, 11.8 for each 100 of all its sites, which is 24% of its N sites", "composition, at.%": {"Ta": 50.0, "N": 38.2, "Cl": 11.8}, "the perfect crystal": "TaN (WC type), P-6m2 (187)", "series": ["The residual resistivity of TaN (WC type) with Cl on sites of N", "The residual resistivity of TaN (WC type) with defects, about 12 for each 100 of all the crystal's sites", "The residual resistivity of nitrides with Cl on sites of N, about 12 for each 100 of all the crystal's sites"], "method": "The Kubo–Greenwood formula, summed by our own script on the levels and velocities of plane-wave PAW DFT in VASP 6.6.1, in r²SCAN, PBEsol and LDA, all on structures that PBEsol relaxed at 520 eV on 2×2×2 k-points. Each method has one self-consistent run on each cell, on 8 other inequivalent k-points, at 400 eV, with a Gaussian smearing of 0.1 eV and the PBE PAW datasets N, Cl and Ta. The runs have no spin, and no moments were tried. A periodic cell conducts perfectly by itself, so each one's conductivity, as a mean over directions, was summed with an added scattering rate η of 0.1 to 0.5 eV (a Lorentzian's half width), and fitted to 1/(ρ + aη) + cη. The result is the cells' mean ρ, and the extrapolation is our own. The atoms are at rest, so it leaves out phonons, as well as grain boundaries, surfaces, spin–orbit coupling and localisation beyond the cell.", "structures found by": "Three supercells of different shapes each had 102 Ta and 102 N sites. In each, 24 random N atoms were replaced by Cl. Each cell was shaken and relaxed on the learned potential PET-MAD, and PBEsol then relaxed its atoms and its cell. The disorder is frozen in, and wasn't annealed. We didn't calculate whether the crystal would hold so much, or would hold it in this form, so a real film may instead have other defects, clusters or a second phase.", "our tests": "We compared about 680 of our results with about 3 defects for each 100 sites, in PBEsol, with the dilute limit by another method and program, which they needn't match exactly. In hosts with ample carriers, about 530 defects with no spin gave a median of 0.99 times that limit, with four fifths between 0.78 and 1.22 times, and all between 0.3 and 2.5. Another 70 weak scatterers, whose limit is under 5 µΩ·cm, gave 0.8 to 2.3 times, and 34 that were run with spin 0.2 to 1.9. In semimetals and other hosts with few carriers, 46 gave 0.1 to 3.3 times. That leaves out the cases that we call unresolved and ten whose guests lay in another place, and no larger amount was compared. The functionals share these errors, so their spread is no bound on them.", "lab check": "This method narrowly passed its lab check on crystals. r²SCAN (or PBEsol, for three with moments) was off by a factor of 1.32 on average, where our limit for passing is 1.35, against the measured residual resistivities of 21 crystals with 2 to 26% of vacancies or solutes. It gave 0.6 to 1.3 times the measured value, but 3.5 times for one nitride whose perfect crystal is unstable. It put in the right order all ten pairs that differ only in amount, and whose measured values differ by over 20%. None had interstitials or exchanged atoms, and none was of NiAl, TiN, Ru, Mo, Rh or Ir.", "doubts": ["Some of these results are doubtful; see the notes after them."], "results": {"r²SCAN": {"the residual resistivity, in µΩ·cm": 236, "the same from each cell alone, µΩ·cm": [360, 141, 206], "the same from η of 0.2 to 0.6 eV, µΩ·cm": 241, "the same for the perfect crystal, which should give zero, µΩ·cm": 268.8, "states at the Fermi level, per eV and atom": 0.32}, "PBEsol": {"the residual resistivity, in µΩ·cm": 216, "the same from each cell alone, µΩ·cm": [325, 135, 186], "the same from η of 0.2 to 0.6 eV, µΩ·cm": 220, "the same for the perfect crystal, which should give zero, µΩ·cm": 179.2, "states at the Fermi level, per eV and atom": 0.35, "the perfect crystal's states there": 0.033}, "LDA": {"the residual resistivity, in µΩ·cm": 214, "the same from each cell alone, µΩ·cm": [321, 135, 186], "the same from η of 0.2 to 0.6 eV, µΩ·cm": 218, "the same for the perfect crystal, which should give zero, µΩ·cm": 178.3, "states at the Fermi level, per eV and atom": 0.35, "the perfect crystal's states there": 0.033}}, "the methods' range, as % of their mean": 10, "the resistivity over the number of defects for each 100 of all the sites, µΩ·cm": {"r²SCAN": 20, "PBEsol": 18, "LDA": 18}, "each element's rough share of the states at the Fermi level within the atoms' spheres, in r²SCAN, %": {"Ta": 92, "N": 6, "Cl": 2}, "the relaxed cells, in PBEsol": {"density, g/cm³": 13.9, "the perfect crystal's density, g/cm³": 15.2, "swelling over the perfect crystal with as many sites, % by volume (unsure by 0.5 points or more)": 12.2, "the largest principal strain of any cell against the perfect crystal, at equal volumes, % (unsure by up to 2 points)": 7.5, "rms move of the atoms from their sites, Å": 0.31, "shortest and typical distance from an atom of the first element to the nearest of the second, Å": {"Cl–Cl": [2.61, 2.91], "Cl–N": [2.73, 2.95], "Cl–Ta": [2.29, 2.39], "N–N": [2.73, 2.9], "N–Ta": [2.03, 2.19], "Ta–Ta": [2.5, 2.83]}}, "the first cell": {"vectors, Å": [[8.807, -0.278, -9.012], [6.414, 10.82, 6.887], [7.703, -7.252, 9.141]], "atoms, Å": [["N", 1.58, 0.96, 1.63], ["N", 7.69, -3.91, 7.7], ["N", 6.12, -1.46, 4.67], ["N", 4.55, 0.92, -1.41], ["N", 4.63, 1.17, 4.55], ["N", 10.7, -3.95, 4.64], ["N", 3.05, 3.59, 1.46], ["N", 9.09, -1.54, 1.56], ["N", 9.13, -1.34, 7.54], ["N", 7.5, 0.85, -4.4], ["N", 7.55, 0.94, -1.47], ["N", 7.56, 1.02, 1.47], ["N", 7.63, 1.09, 4.4], ["N", 7.56, 1.04, 7.41], ["N", 6.01, 3.62, 1.45], ["N", 6.08, 3.76, 4.24], ["N", 13.59, -4.03, 1.66], ["N", 13.65, -3.89, 4.62], ["N", 5.96, 3.45, -1.54], ["N", 11.99, -1.63, -1.4], ["N", 12.04, -1.48, 1.55], ["N", 12.1, -1.41, 4.52], ["N", 12.06, -1.29, 7.47], ["N", 12.07, -1.05, 10.31], ["N", 10.46, 0.89, -4.41], ["N", 10.5, 0.91, -1.47], ["N", 10.54, 0.99, 1.35], ["N", 10.54, 1.06, 4.42], ["N", 10.57, 1.01, 7.44], ["N", 8.94, 3.48, -1.5], ["N", 9.37, 4.04, 6.16], ["N", 9.68, 4.32, 9.01], ["N", 7.2, 6.13, 1.13], ["N", 8.01, 6.62, 5.98], ["N", 8.08, 6.76, 8.8], ["N", 16.54, -4.01, 1.63], ["N", 14.98, -1.41, 1.47], ["N", 14.97, -1.13, 7.54], ["N", 13.47, 0.96, -1.58], ["N", 13.44, 1.01, 4.46], ["N", 13.32, 1.16, 7.43], ["N", 6.49, 9.09, 5.78], ["N", 12.02, 3.29, -1.63], ["N", 12.52, 3.94, 5.87], ["N", 12.54, 4.17, 8.9], ["N", 12.61, 4.25, 11.8], ["N", 11.02, 6.72, 8.76], ["N", 4.66, -4.02, 4.82], ["N", 9.46, 9.12, 5.67], ["N", 3.09, -1.55, 1.73], ["N", 9.17, -1.06, 10.37], ["N", 18.06, -1.07, 4.09], ["N", 16.35, 1.05, 1.31], ["N", 15.61, 3.95, -0.14], ["N", 15.55, 4.05, 5.78], ["N", 15.58, 4.18, 8.71], ["N", 15.61, 4.2, 11.72], ["N", 9.15, -6.41, 7.84], ["N", 13.93, 6.48, -0.21], ["N", 14.03, 6.47, 2.7], ["N", 7.65, -4.04, 4.75], ["N", 12.54, 9.11, 2.62], ["N", 6.07, -1.65, -1.37], ["N", 20.15, 1.61, 5.9], ["N", 12.53, 9.0, -0.25], ["N", 18.44, 3.98, 2.81], ["N", 18.54, 4.08, 5.73], ["N", 18.57, 4.21, 8.64], ["N", 16.93, 6.53, 2.69], ["N", 10.58, -4.2, -1.28], ["N", 10.64, -4.1, 1.7], ["N", 15.39, 9.0, -0.32], ["N", 9.03, -1.71, -4.3], ["N", 9.06, -1.61, -1.42], ["N", 21.46, 4.11, 5.72], ["N", 15.14, -6.54, 1.77], ["N", 13.51, -4.16, -1.28], ["N", 11.94, -1.72, -4.31], ["Cl", 4.56, 1.0, 1.61], ["Cl", 10.63, -3.88, 7.66], ["Cl", 9.15, -1.31, 4.58], ["Cl", 5.22, 6.07, 5.43], ["Cl", 11.25, 1.47, 11.74], ["Cl", 9.12, 3.71, 1.6], ["Cl", 8.98, 3.53, -4.49], ["Cl", 14.95, -1.58, -1.43], ["Cl", 15.27, -1.23, 4.66], ["Cl", 13.45, 1.52, 1.51], ["Cl", 14.04, 1.44, 11.54], ["Cl", 11.95, 3.81, -4.42], ["Cl", 11.73, 3.54, 2.39], ["Cl", 10.86, 6.29, -0.15], ["Cl", 10.76, 6.25, 2.74], ["Cl", 10.85, 6.43, 5.53], ["Cl", 17.19, 1.29, 5.85], ["Cl", 17.17, 1.44, 8.62], ["Cl", 8.87, 8.13, 2.07], ["Cl", 15.26, 3.7, 2.64], ["Cl", 13.9, 6.51, 5.65], ["Cl", 14.05, 6.65, 8.6], ["Cl", 6.09, -1.54, 1.65], ["Cl", 12.14, -6.57, 4.73], ["Ta", 8.86, -0.24, -8.79], ["Ta", 6.18, -4.82, 6.29], ["Ta", 4.56, -2.37, 3.29], ["Ta", 2.92, -0.06, -2.7], ["Ta", 2.98, 0.04, 0.11], ["Ta", 3.04, 0.19, 3.21], ["Ta", 9.26, -4.95, 3.32], ["Ta", 9.09, -4.84, 6.17], ["Ta", 9.13, -4.69, 9.27], ["Ta", 7.67, -2.31, 0.06], ["Ta", 7.63, -2.36, 3.23], ["Ta", 7.68, -2.35, 6.14], ["Ta", 6.11, -0.14, -5.89], ["Ta", 6.12, -0.01, -2.84], ["Ta", 6.12, 0.17, -0.05], ["Ta", 6.18, 0.24, 3.2], ["Ta", 6.14, 0.46, 5.96], ["Ta", 4.59, 2.71, 0.03], ["Ta", 4.64, 2.95, 3.02], ["Ta", 10.73, -1.69, 11.85], ["Ta", 12.12, -4.98, 0.23], ["Ta", 12.15, -4.79, 3.14], ["Ta", 12.26, -4.69, 6.15], ["Ta", 10.51, -2.53, -2.81], ["Ta", 10.55, -2.43, 0.13], ["Ta", 10.67, -2.35, 3.03], ["Ta", 10.71, -2.17, 6.07], ["Ta", 10.63, -1.96, 9.06], ["Ta", 8.97, -0.05, -5.84], ["Ta", 9.03, 0.05, -2.92], ["Ta", 9.06, 0.13, 0.03], ["Ta", 9.08, 0.38, 2.91], ["Ta", 9.1, 0.59, 6.02], ["Ta", 9.03, 0.53, 8.87], ["Ta", 7.42, 2.57, -2.93], ["Ta", 7.48, 2.68, -0.04], ["Ta", 7.44, 2.74, 2.99], ["Ta", 7.74, 3.1, 7.34], ["Ta", 13.52, -2.01, 8.98], ["Ta", 6.0, 5.48, 2.72], ["Ta", 15.38, 5.51, -1.59], ["Ta", 15.05, -4.94, 0.21], ["Ta", 15.08, -4.8, 3.13], ["Ta", 13.39, -2.57, -2.88], ["Ta", 13.45, -2.41, 0.17], ["Ta", 13.57, -2.25, 3.03], ["Ta", 13.57, -2.15, 6.11], ["Ta", 12.0, 0.06, -2.93], ["Ta", 11.97, 0.13, -0.03], ["Ta", 11.98, 0.22, 3.04], ["Ta", 11.97, 0.38, 5.97], ["Ta", 11.99, 0.63, 8.95], ["Ta", 12.75, 0.93, 13.5], ["Ta", 10.46, 2.44, -6.08], ["Ta", 10.51, 2.55, -2.88], ["Ta", 10.55, 2.66, -0.1], ["Ta", 10.64, 3.06, 4.78], ["Ta", 10.63, 3.05, 7.52], ["Ta", 11.1, 3.41, 10.32], ["Ta", 16.78, -1.95, 6.47], ["Ta", 8.62, 5.27, -0.15], ["Ta", 7.77, 4.71, 5.06], ["Ta", 9.44, 5.78, 7.39], ["Ta", 9.6, 5.95, 10.29], ["Ta", 7.91, 8.04, 4.37], ["Ta", 7.99, 8.34, 7.24], ["Ta", 16.56, -2.42, 0.09], ["Ta", 16.63, -2.08, 2.85], ["Ta", 14.97, 0.34, -0.05], ["Ta", 14.99, 0.42, 2.97], ["Ta", 14.82, 0.63, 6.14], ["Ta", 14.74, 0.55, 8.99], ["Ta", 13.63, 2.63, -3.02], ["Ta", 13.73, 3.03, -0.41], ["Ta", 14.03, 2.98, 4.61], ["Ta", 14.06, 3.2, 7.39], ["Ta", 14.07, 3.46, 10.23], ["Ta", 14.13, 3.47, 13.3], ["Ta", 12.52, 5.3, -1.57], ["Ta", 12.66, 5.52, 1.26], ["Ta", 12.61, 5.27, 4.11], ["Ta", 12.34, 5.52, 7.32], ["Ta", 12.51, 5.89, 10.3], ["Ta", 11.14, 8.26, 1.21], ["Ta", 10.93, 8.47, 4.1], ["Ta", 10.91, 8.35, 7.1], ["Ta", 17.78, 0.5, 2.67], ["Ta", 19.15, -0.2, 5.57], ["Ta", 17.11, 3.03, 1.19], ["Ta", 17.05, 3.11, 4.25], ["Ta", 17.08, 3.4, 7.21], ["Ta", 16.94, 3.31, 10.18], ["Ta", 15.45, 5.66, 1.21], ["Ta", 15.57, 5.7, 4.16], ["Ta", 15.71, 5.72, 7.15], ["Ta", 13.81, 8.1, -1.72], ["Ta", 13.98, 8.18, 1.17], ["Ta", 13.98, 8.31, 4.03], ["Ta", 19.97, 3.16, 4.33], ["Ta", 20.03, 3.3, 7.25], ["Ta", 18.45, 5.71, 4.19], ["Ta", 16.88, 8.2, 1.15]]}, "notes_on_the_results": {"doubts": ["In r²SCAN, PBEsol and LDA the cells differ so much that the value is over 15% unsure.", "The perfect crystal should give zero, but gives 270 µΩ·cm in r²SCAN, 180 µΩ·cm in PBEsol and 180 µΩ·cm in LDA, as the fit can take low transitions between a crystal's own bands for scattering. So the method may not resolve this value, which could be much too high.", "The perfect crystal has few or slow carriers, which so few k-points sample poorly, so with few or weak defects the value may be off severalfold.", "In the relaxation up to 30% of a cell's atoms on sites moved by over 0.6 Å, so the lattice has partly rebuilt itself, and the name says only how it began.", "A cell changed its shape by 7%, which a film's surroundings might not allow.", "A relaxation stopped early, with forces of up to 0.52 eV/Å and pressures of up to 0.2 GPa."]}, "run_times": ["relaxations with the learned potential PET-MAD, and not DFT, 4 runs (204 atoms): 33 to 67 s each on 4 vCPUs (AMD EPYC).", "PBEsol relaxation, in VASP, 8 runs (204 atoms): 440 to 5,895 s each on 32 vCPUs (AMD EPYC, Intel Xeon).", "r²SCAN single point with optical matrix elements, in VASP, 6 runs (204 atoms): 1,203 to 2,060 s each on 32 vCPUs (AMD EPYC, Intel Xeon).", "PBEsol single point with optical matrix elements, in VASP, 6 runs (204 atoms): 705 to 1,476 s each on 32 vCPUs (AMD EPYC, Intel Xeon).", "LDA single point with optical matrix elements, in VASP, 6 runs (204 atoms): 591 to 2,713 s each on 32 vCPUs (AMD EPYC, Intel Xeon)."]}